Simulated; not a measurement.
{"formula": "CaCo(SO4)2", "space_group": "C2/m", "property": "magnetic ground state among collinear orders", "method": {"name": "r²SCAN+U (U = 2.3 eV on Co)", "program": "dft", "known_error": "On oxides and halides with a U in our tests, it told rightly whether a magnet has a net moment or is an antiferromagnet in 158 of 184, missed measured ordered moments by 0.3 μB on average, and gave an order to 10 of 11 that really have none. Its competing phases and elements may have used one too. Put on one zero, their energies agreed within 0.13 meV per atom in nine of ten, but about one magnetic run in fifty ended in another state."}, "notes": ["The moments are spins alone, and a site's is that within a sphere whose radius is about 0.4 of its atom's shortest bond.", "In our tests on oxides, the gap in r²SCAN with a U missed measured ones by 0.5 eV on average, and was about as often too wide as too narrow."], "caution": "Some of these results are doubtful; see the notes after them.", "values": {"magnetic_order": "antiferromagnetic", "kind_of_order_is_decided_in_this_method": true, "net_moment_μB_per_formula_unit": 0.0, "site_moments_μB": {"Co": [2.62, -2.62]}, "list_of_orders": [{"order": "the ground state's order (spins opposed in half of the Co–Co pairs at 4.79 Å and all at 7.08 Å)", "energy_meV_per_magnetic_atom": -1.7}, {"order": "spins opposed in half of the Co–Co pairs at 4.79 Å and none at 7.08 Å", "energy_meV_per_magnetic_atom": -1.7}, {"order": "parallel spins", "energy_meV_per_magnetic_atom": 0}, {"order": "spins opposed in none of the Co–Co pairs at 4.79 Å and all at 7.08 Å", "energy_meV_per_magnetic_atom": 0.0}, {"order": "spins opposed in all of the Co–Co pairs at 4.79 Å and all at 7.08 Å", "energy_meV_per_magnetic_atom": 0.1}]}, "structure": {"cell": {"a": 8.007, "b": 5.241, "c": 7.084, "beta": 92.75}, "sites": [["Ca", "2a", 0, 0, 0], ["Co", "2c", 0, 0, 0.5], ["S", "4i", 0.3626, 0, 0.7297], ["O", "4i", 0.248, 0, 0.5631], ["O", "4i", 0.2797, 0, 0.9103], ["O", "8j", 0.0294, 0.2675, 0.2745]], "relaxed_in": "r²SCAN+U (U = 2.3 eV on Co)", "starting_structure": "a calculated one from the Alexandria database"}, "ground_state": {"method": "r²SCAN+U", "program": "dft", "energy_above_hull_meV_per_atom": 17}, "notes_on_the_results": {"notes": ["By their coarse meshes of k-points, the list's energies can be several meV off.", "Spins are opposed in half of the Co–Co pairs at 4.79 Å and in all at 5.24 Å. The spins form alternating (1 1 −1) layers, 3.8 Å apart.", "This is the lowest state found from seven collinear starts. The list's distances and energies, per Co, are from rougher runs with fewer k-points, on the structure relaxed from parallel spins. With the full k-points, and relaxed only where that promised a gain, this state lies 1.7 meV per Co below parallel spins. Relaxing this order promised next to no gain, so its structure is the one to which the parallel start relaxed. The list leaves out further states, from +0.1 up.", "The electrons with a U may settle in several states, and this is the lowest that a search found in this cell."]}}